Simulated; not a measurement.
{"material": "amorphous SiO₂/largely crystalline HfO₂ with an oxide layer of 50% Bi and 50% Ca", "family": "dipole layers between amorphous silica and largely crystalline hafnia", "design": {"dopant": "Ca", "codopant": "Bi", "share": 50}, "added_cations_1e14_per_cm2": {"Bi": 3.63, "Ca": 3.63}, "method": "Learned potentials made this structure. NEP89 quenched the two films, and PET-MAD relaxed them, and then, with every mass set to 25 u, melted the middle of the stack at 5000 K, held it at 3200 K for 4.5 ps, cooled it to 1400 K in 9 ps and then to 100 K, and relaxed it. r²SCAN at 500 eV (PAW, Γ point, dipole correction) then relaxed it for up to 12 steps, towards 0.12 eV/Å. Atoms tagged 0 stayed where the potentials put them, and those tagged 2 moved as one body. The undoped stacks' and crystalline oxides' values were calculated beforehand in the DFT code, with the same PAW files. A threshold shift is the vacuum step of a blank, which is the same stack with a layer of HfO₂, less this stack's.", "check_against_measurements": "This method missed its check: for six elements, differences between mean shifts were 0.32 V off, where 0.25 was allowed and predicting no change gives 0.44. That supports a large change's direction, and not its size. The other quantities are unchecked. No measured shift was compared for Bi. No measured shift was compared for Ca.", "limits": "There is no silicon channel, gate metal or fixed charge, and the layer was put at the interface by hand. The potentials have no explicit long-range electrostatics. PET-MAD's energies favour large dipoles more than r²SCAN's do, so it probably exaggerates differences between layers. The slab's free faces can set its gap. The melt's height is fixed by an assumed volume for each oxide, which the added thickness mostly repeats.", "note": "This is one small glass. Its step scatters from glass to glass by 0.6 to 1.2 V, depending on the layer, so only the mean of many is a prediction. A state's shares are as the DFT code divides it among the atoms, and another division would give other shares.", "zero_of_the_shifts": "The blank only adds HfO₂ to HfO₂, which should shift nothing, yet its vacuum step lies 0.26 ± 0.05 V from that of the stack with no layer, for an unknown cause. So the zero of these shifts is unsure by about that much, and those from the blank were mostly more negative than the measured ones.", "threshold_shift_of_all_cells_V": {"mean": -0.897, "standard_error": 0.081, "cells": 127, "mean_from_the_stack_with_no_layer": -0.626}, "r2SCAN": {"vacuum_step_hafnia_less_silica_eV": -0.486, "slab_gap_eV": 3.297, "highest_filled_state_shares": {"O": 0.95, "Si": 0.0, "Hf": 0.04, "Bi": 0.0, "Ca": 0.0}, "lowest_empty_state_shares": {"O": 0.43, "Si": 0.03, "Hf": 0.0, "Bi": 0.51, "Ca": 0.02}, "threshold_shift_V": -1.355, "largest_force_left_eV_per_angstrom": 0.583, "dopants": {"Bi": {"effective_coordination_number": 3.62, "oxygen_bond_angstrom": 2.185, "share_of_its_oxygens_on_Si": 0.57, "share_of_its_oxygens_on_Hf": 0.36}, "Ca": {"effective_coordination_number": 5.22, "oxygen_bond_angstrom": 2.372, "share_of_its_oxygens_on_Si": 0.41, "share_of_its_oxygens_on_Hf": 0.65}}, "Si_O_Si_bridges": 44, "oxygens_on_one_Si": 10, "O_O_bonds": 0}, "structure_from_the_learned_potentials": {"cell_angstrom": [10.5, 10.5, 29.0], "elements": "O Si O Si O O Si Si O Si O Si O O O O Si O O O O Si Si O O O Si O O O O O Si O O O O Si O O O O Si O O Si Si Si O O O Si O O Si O O O O O O Si Si O O O O O Si Si Si Si O Hf O O Hf O O O Hf Hf O O O Hf O Hf O Hf O O Hf O O O O Hf O O O O O Hf Hf O O Hf Hf O O Hf Hf O Hf O O Hf O O O O O O O O Hf O Hf O Hf O O O O O O Hf O O O Hf Hf Hf Bi O O O Ca O O O O O Ca O Bi Ca Bi O Ca Bi", "tags": "001110000111110001010111100110010101011101101011111100110110000000000011112222222112121111212222121111112121222222222121111222211122121211112111111111111111111111", "positions_angstrom": [[10.264, 2.8, 5.358], [2.263, 7.018, 6.902], [6.089, 6.04, 14.952], [6.994, 0.563, 12.213], [1.731, 8.829, 10.658], [3.798, 2.827, 8.147], [10.419, 5.594, 7.398], [8.931, 3.667, 5.867], [3.517, 6.931, 5.899], [4.446, 6.002, 15.024], [4.945, 1.699, 9.875], [4.063, 3.137, 9.749], [9.059, 2.227, 9.683], [4.173, 9.906, 10.532], [2.628, 7.058, 8.483], [5.298, 7.05, 7.723], [6.586, 6.3, 8.315], [7.687, 9.894, 13.081], [7.691, 7.498, 8.38], [8.994, 6.842, 10.677], [1.378, 5.684, 6.719], [1.449, 1.991, 11.455], [3.33, 8.638, 11.007], [0.057, 3.011, 11.687], [0.478, 4.872, 16.409], [4.754, 1.205, 6.206], [3.985, 2.627, 6.543], [6.72, 10.456, 10.695], [0.706, 0.699, 10.726], [5.816, 10.239, 8.177], [1.142, 0.468, 5.988], [4.172, 7.387, 10.379], [9.658, 3.0, 8.428], [3.139, 8.097, 12.576], [2.437, 2.69, 5.994], [2.073, 1.573, 12.874], [10.167, 6.987, 8.174], [6.579, 4.69, 11.067], [6.294, 3.487, 14.262], [5.648, 1.065, 12.917], [7.506, 3.908, 5.08], [3.794, 4.802, 9.4], [5.402, 0.195, 9.741], [3.308, 9.922, 7.298], [2.686, 7.946, 17.96], [5.055, 7.336, 6.136], [0.636, 9.793, 9.908], [9.109, 7.604, 9.252], [6.511, 5.723, 9.83], [8.193, 1.686, 12.139], [9.651, 9.087, 9.793], [6.971, 4.942, 14.06], [1.452, 8.335, 6.394], [1.031, 9.946, 8.395], [3.212, 6.212, 9.77], [2.626, 2.747, 10.595], [5.306, 8.948, 5.912], [5.307, 3.716, 10.978], [6.602, 5.48, 12.512], [5.923, 6.235, 5.27], [10.247, 4.506, 8.58], [1.723, 9.815, 6.973], [6.281, 4.722, 5.842], [6.855, 5.044, 7.331], [4.933, 3.802, 5.914], [8.547, 2.899, 7.25], [9.44, 5.187, 6.177], [0.447, 2.175, 7.843], [0.943, 2.064, 6.273], [4.836, 10.209, 6.871], [2.73, 6.46, 12.699], [8.995, 2.7, 11.212], [8.578, 5.068, 14.223], [2.163, 6.606, 16.512], [0.61, 6.466, 23.856], [0.605, 8.907, 23.918], [9.36, 2.519, 23.495], [2.356, 6.515, 21.897], [4.106, 6.464, 23.854], [2.357, 1.267, 21.913], [2.356, 7.761, 23.486], [4.055, 4.148, 18.435], [4.182, 2.671, 19.892], [9.356, 9.24, 22.104], [7.888, 3.938, 16.499], [5.859, 2.519, 23.495], [4.178, 0.137, 20.265], [5.859, 1.514, 19.751], [9.105, 0.092, 18.193], [2.311, 6.848, 19.842], [5.854, 6.519, 21.897], [5.852, 0.169, 18.221], [0.609, 5.102, 22.379], [2.357, 3.985, 22.098], [7.608, 8.907, 23.92], [0.608, 3.664, 23.914], [7.646, 2.611, 19.682], [9.357, 7.763, 23.488], [4.264, 1.921, 15.33], [4.059, 5.368, 20.154], [5.835, 8.17, 18.26], [2.271, 5.503, 18.278], [5.715, 2.893, 17.869], [9.312, 6.8, 19.776], [4.107, 10.354, 22.396], [2.349, 2.991, 18.224], [9.36, 6.515, 21.901], [0.647, 4.12, 18.619], [7.608, 10.355, 22.398], [5.859, 3.99, 22.1], [7.609, 1.222, 23.872], [2.358, 2.517, 23.496], [0.607, 10.354, 22.396], [9.361, 3.985, 22.096], [7.611, 5.101, 22.377], [0.611, 1.22, 23.872], [4.105, 8.906, 23.916], [9.451, 1.379, 19.702], [4.109, 1.22, 23.871], [9.337, 7.624, 13.387], [0.571, 7.837, 19.757], [5.847, 5.38, 18.315], [7.583, 7.932, 20.169], [5.858, 9.244, 22.108], [7.611, 3.664, 23.91], [5.858, 1.271, 21.913], [5.857, 7.762, 23.486], [2.56, 0.126, 18.258], [7.554, 9.317, 18.681], [1.372, 6.367, 13.548], [4.107, 5.101, 22.379], [2.356, 9.24, 22.105], [7.553, 5.398, 20.244], [9.358, 1.266, 21.915], [8.912, 7.924, 18.0], [7.606, 6.467, 23.85], [0.602, 0.173, 20.192], [2.337, 1.484, 19.732], [0.631, 5.367, 20.264], [2.299, 5.956, 11.174], [4.107, 3.662, 23.912], [7.503, 4.217, 18.49], [4.138, 9.372, 18.642], [5.827, 6.78, 19.808], [6.209, 1.995, 15.944], [9.296, 5.304, 18.382], [4.058, 7.956, 20.116], [3.812, 5.037, 16.186], [9.236, 6.533, 16.191], [9.828, 2.693, 17.875], [0.585, 2.661, 20.031], [8.141, 4.089, 11.176], [3.63, 7.372, 15.347], [0.66, 7.819, 16.039], [0.82, 8.497, 13.901], [3.911, 5.615, 13.47], [4.15, 2.523, 13.308], [10.028, 5.608, 12.364], [7.677, 7.952, 12.264], [7.574, 0.138, 20.28], [0.569, 9.334, 18.09], [9.738, 3.248, 15.804]]}, "structure_after_r2SCAN": {"cell_angstrom": [10.5, 10.5, 29.0], "elements": "O Si O Si O O Si Si O Si O Si O O O O Si O O O O Si Si O O O Si O O O O O Si O O O O Si O O O O Si O O Si Si Si O O O Si O O Si O O O O O O Si Si O O O O O Si Si Si Si O Hf O O Hf O O O Hf Hf O O O Hf O Hf O Hf O O Hf O O O O Hf O O O O O Hf Hf O O Hf Hf O O Hf Hf O Hf O O Hf O O O O O O O O Hf O Hf O Hf O O O O O O Hf O O O Hf Hf Hf Bi O O O Ca O O O O O Ca O Bi Ca Bi O Ca Bi", "tags": "001110000111110001010111100110010101011101101011111100110110000000000011112222222112121111212222121111112121222222222121111222211122121211112111111111111111111111", "positions_angstrom": [[10.264, 2.8, 5.358], [2.263, 7.018, 6.902], [6.043, 6.02, 14.719], [7.208, 0.391, 12.154], [1.711, 8.881, 10.643], [3.798, 2.827, 8.147], [10.419, 5.594, 7.398], [8.931, 3.667, 5.867], [3.517, 6.931, 5.899], [4.403, 5.985, 14.771], [4.863, 1.649, 9.908], [3.982, 3.111, 9.76], [9.084, 2.154, 9.645], [4.234, 9.845, 10.503], [2.628, 7.058, 8.483], [5.298, 7.05, 7.723], [6.586, 6.3, 8.315], [8.177, 9.698, 12.733], [7.691, 7.498, 8.38], [8.947, 6.844, 10.664], [1.378, 5.684, 6.719], [1.361, 1.973, 11.445], [3.313, 8.65, 10.978], [0.005, 3.053, 11.628], [0.173, 5.02, 15.841], [4.754, 1.205, 6.206], [3.985, 2.627, 6.543], [6.779, 10.456, 10.62], [0.594, 0.703, 10.706], [5.816, 10.239, 8.177], [1.142, 0.468, 5.988], [4.096, 7.327, 10.414], [9.658, 3.0, 8.428], [3.114, 8.203, 12.542], [2.437, 2.69, 5.994], [1.914, 1.502, 12.858], [10.167, 6.987, 8.174], [6.511, 4.638, 11.009], [5.994, 3.357, 14.072], [5.895, 0.69, 13.044], [7.506, 3.908, 5.08], [3.583, 4.766, 9.461], [5.428, 0.19, 9.735], [3.308, 9.922, 7.298], [2.353, 8.23, 17.371], [5.055, 7.336, 6.136], [0.598, 9.812, 9.889], [9.1, 7.612, 9.235], [6.443, 5.755, 9.828], [8.225, 1.683, 12.141], [9.638, 9.076, 9.776], [6.927, 4.688, 14.099], [1.452, 8.335, 6.394], [1.031, 9.946, 8.395], [3.086, 6.203, 9.802], [2.547, 2.68, 10.574], [5.306, 8.948, 5.912], [5.223, 3.701, 10.878], [6.574, 5.353, 12.463], [5.923, 6.235, 5.27], [10.247, 4.506, 8.58], [1.723, 9.815, 6.973], [6.281, 4.722, 5.842], [6.855, 5.044, 7.331], [4.933, 3.802, 5.914], [8.547, 2.899, 7.25], [9.44, 5.187, 6.177], [0.447, 2.175, 7.843], [0.943, 2.064, 6.273], [4.836, 10.209, 6.871], [2.664, 6.602, 12.658], [8.949, 2.69, 11.151], [8.578, 4.568, 13.65], [1.867, 6.843, 15.874], [0.269, 6.752, 23.258], [0.264, 9.194, 23.32], [9.018, 2.806, 22.897], [2.014, 6.801, 21.3], [3.764, 6.751, 23.257], [2.015, 1.554, 21.316], [2.014, 8.047, 22.889], [3.752, 4.397, 17.837], [3.844, 2.922, 19.296], [9.015, 9.526, 21.506], [7.585, 4.365, 15.775], [5.517, 2.806, 22.897], [3.864, 0.395, 19.656], [5.521, 1.796, 19.211], [8.728, 0.441, 17.579], [1.998, 7.128, 19.226], [5.512, 6.805, 21.299], [5.534, 0.462, 17.581], [0.268, 5.388, 21.781], [2.015, 4.272, 21.5], [7.266, 9.194, 23.322], [0.266, 3.95, 23.316], [7.281, 2.919, 19.268], [9.015, 8.05, 22.89], [4.13, 1.572, 15.112], [3.719, 5.651, 19.539], [5.519, 8.454, 17.678], [1.931, 5.78, 17.648], [5.532, 3.117, 17.372], [8.999, 7.115, 19.205], [3.766, 10.64, 21.798], [1.99, 3.263, 17.654], [9.018, 6.802, 21.303], [0.302, 4.409, 18.056], [7.267, 10.642, 21.8], [5.517, 4.276, 21.502], [7.267, 1.508, 23.274], [2.016, 2.804, 22.898], [0.266, 10.64, 21.798], [9.019, 4.272, 21.498], [7.269, 5.388, 21.779], [0.269, 1.507, 23.274], [3.764, 9.192, 23.318], [9.077, 1.684, 19.14], [3.767, 1.506, 23.273], [9.028, 7.228, 13.422], [0.253, 8.121, 19.186], [5.566, 5.61, 17.748], [7.255, 8.206, 19.585], [5.517, 9.53, 21.51], [7.269, 3.951, 23.312], [5.516, 1.558, 21.316], [5.515, 8.048, 22.889], [2.213, 0.406, 17.675], [7.228, 9.578, 18.106], [1.347, 6.572, 13.593], [3.765, 5.388, 21.781], [2.015, 9.527, 21.507], [7.254, 5.664, 19.638], [9.017, 1.553, 21.317], [8.617, 8.259, 17.426], [7.264, 6.754, 23.252], [0.239, 0.458, 19.596], [1.991, 1.751, 19.135], [0.309, 5.647, 19.663], [2.071, 6.087, 11.166], [3.765, 3.949, 23.314], [7.27, 4.444, 17.95], [3.781, 9.624, 18.032], [5.499, 7.036, 19.201], [6.037, 1.743, 15.771], [8.994, 5.671, 17.778], [3.733, 8.231, 19.518], [3.673, 4.944, 15.773], [8.934, 6.776, 15.713], [9.165, 3.152, 17.473], [0.238, 2.932, 19.423], [8.046, 4.016, 10.936], [3.631, 7.372, 15.113], [0.365, 8.115, 15.569], [0.235, 8.732, 13.484], [3.844, 5.648, 13.216], [4.227, 2.142, 13.11], [10.112, 5.507, 12.199], [7.481, 7.68, 12.159], [7.222, 0.402, 19.683], [0.234, 9.618, 17.524], [9.482, 3.384, 15.262]]}, "run_times": ["melt and quench of 2 cells with the learned potential PET-MAD, 64 runs (162 atoms): 3,067 to 6,773 s each on 4 vCPUs (AMD EPYC, Intel Xeon).", "r²SCAN relaxation, 128 runs (162 atoms): 112 to 903 s each on 16 vCPUs (AMD EPYC, Intel Xeon).", "HSE06 single point, 4 runs (162 atoms): 463 to 796 s each on 16 vCPUs (AMD EPYC)."]}